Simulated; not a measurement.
{"formula": "HoPd2Ge2", "space_group": "I4/mmm", "property": "phonon-limited electrical resistivity", "method": {"name": "Harmonic phonons and their coupling to the electrons by linear response in r²SCAN, without spin–orbit coupling, and then the Boltzmann equation, whose result our own script scales to the converged plasma energy", "program": "our DFT code", "known_error": "In our tests it gave 0.35 to 1.6 times the measured resistivities of 37 compounds, and typically 0.85 times, but no crystal in those tests has 4f moments."}, "notes": ["The mesh of phonons stands for a supercell 12 Å wide. The electrons' smearing of 0.4 eV, with which the phonons were calculated, can hide a weak charge-density wave. For the sums over the Fermi surface, the phonons and their coupling were interpolated onto a much denser mesh.", "The resistivity that is given without an axis is the inverse of the conductivity's mean over directions, the mean free path is a mean too, and the plasma energy a root mean square.", "Spin fluctuations are left out, and if they are strong here they would add to the resistivity. The 4f moments of Ho, which would scatter the carriers too, are left out.", "In our tests on 20 superconductors, λ in r²SCAN was typically 1.5 times the value inferred from experiment.", "The remaining notes are on the crystal's structure and ground state.", "Ho is calculated as trivalent, with its 4f electrons held in the core, so their moment and levels are left out. Its PAW file is pslibrary's, regenerated with an added f projector that was set by agreement with VASP."], "caution": "Some of these results are doubtful; see the notes after them.", "values": {"resistivity_300K_microohm_cm": 21, "resistivity_by_axis_300K_microohm_cm": {"a": 33, "c": 13}, "resistivity_rise_300K_percent_per_K": 0.35, "resistivity_77K_microohm_cm": 4.3, "resistivity_of_8nm_wire_along_best_of_three_axes_300K_microohm_cm": 19, "current_weighted_mean_free_path_300K_nm": 5.9, "drude_lifetime_300K_fs": 7.5, "electronic_thermal_conductivity_by_wiedemann_franz_300K_W_per_m_K": 34, "plasma_energy_eV": 5.5, "plasma_energy_by_axis_eV": {"a": 4.6, "c": 7.0}, "root_mean_square_fermi_speed_1e6_m_per_s": 0.69, "states_of_both_spins_at_fermi_level_per_eV_per_atom": 0.44, "electron_phonon_coupling_lambda": 0.55, "transport_electron_phonon_coupling": 0.57, "phonon_energy_below_which_half_of_the_transport_coupling_lies_meV": 9.3, "phonon_energy_below_which_half_of_the_resistivity_at_77K_lies_meV": 8.8}, "structure": {"cell": {"a": 4.211, "c": 10.149}, "sites": [["Ho", "2a", 0, 0, 0], ["Pd", "4d", 0, 0.5, 0.25], ["Ge", "4e", 0, 0, 0.3816]], "relaxed_in": "r²SCAN", "starting_structure": "a measured one from the Crystallography Open Database"}, "ground_state": {"method": "r²SCAN", "program": "our DFT code", "energy_above_hull_meV_per_atom": 0, "magnetic_order_without_4f_moments": "none"}, "notes_on_the_results": {"notes": ["In μΩ cm, the resistivity is 1207 times the transport coupling, λ_tr, over the square of the plasma energy in eV, times 0.98 for how fully 300 K excites the phonons, and times 0.97 for the rest: the current favours the states that scatter least, and the bands change within kT of the Fermi level. The rise with temperature and the value at 77 K are by Ziman's formula, which at 77 K lay 10 to 80% above the full Boltzmann equation in our tests.", "The wire is a square one along c, the best of three directions at right angles, whose walls scatter every electron diffusely. Wires in other directions may differ: in our two tests on cubic metals, they gave up to 7% more in NiAl, and about twice as much in ReO₃.", "The mean free path isn't scaled to the converged plasma energy, and its convergence with the mesh for the Fermi surface wasn't checked. With an eighth of the points on the mesh for the Fermi surface, the resistivity comes out within 1%, and the wire's differs by under 1%. The full mesh's density of states is within 3% of the converged one. The phonons' own mesh wasn't refined. At q = (0.5, 0, 0.5) in the reciprocal axes of the cell that is given, where a distortion would double the primitive cell, the phonons are merely interpolated, so an instability there could be missed."]}, "run_times": {"this_property": ["Our DFT code, r²SCAN single point, 2 runs (5 atoms): 6 s (128 k-points) and 12 s (972 k-points) on 4 vCPUs (Intel Xeon).", "Our DFT code, r²SCAN relaxation (5 atoms, 400 k-points, 2 steps): 13 s on 4 vCPUs (Intel Xeon).", "Our DFT code, r²SCAN DFPT electron–phonon coupling with its ground state, Boltzmann resistivity and Eliashberg equations (5 atoms, 432 k-points, 16-point q-mesh, 8,192-point fine k- and q-mesh): 81 min on 16 vCPUs (Intel Xeon).", "Together these used 22 vCPU-hours."]}}